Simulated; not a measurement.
{"formula": "La3Au2", "space_group": "P4/mbm", "property": "orbital make-up of the electronic states", "method": {"name": "r²SCAN, with Löwdin's projections of the states", "program": "our DFT code", "known_error": "In our tests on 61 crystals, our DFT code and VASP agreed within 0.05 eV on a centre and 1 point on a share nine times in ten, but another choice of orbitals often changes a share by 10 to 60% of itself, and typically moves a centre by 0.1 eV, or by 0.3 for an early metal's d and 0.7 for a metal's p."}, "notes": ["Our DFT code projects the states on free atoms' orbitals, made orthogonal by Löwdin's method, and our own script averages over energy, so counts and shares are approximate.", "A shell's centre is the mean energy of the middle 80% of its filled states, over all its element's atoms, and its marks are the means around their 10% and 90% points. Its count includes its share of the bonds, so a formally empty shell has one too.", "Energies are from the Fermi level, and states are counted down to −12 eV, or −17 for La 5d. A shell may have gaps between its marks, so its centre is a mean and needn't be a level. Weight in a distant band can pull a mark far out, and the centre too.", "Densities of states are of both spins, and are converged to about 5%, except beside narrow peaks and in dips. Those at the Fermi level are averaged over about 0.1 eV, so beside a steep edge they take in its tail.", "The rest of the states lies in shells that aren't named, such as most elements' outer s, or in no orbital, as between the atoms. Most metals' empty p shells aren't projected on, so their neighbours' counts and shares take in part of that weight.", "The d shell of La is wide enough to take in part of the neighbours' states, so its weight in the filled states and at the Fermi level can be too high.", "The f shell of La is empty in the free atom, so its count is mixed in from other states, and its weight in the filled states and at the Fermi level depends much on the projection.", "These states are calculated without spin–orbit coupling, which would split Au 5d."], "values": {"filled_shells": {"La 5d": {"electrons_per_atom": 2.2, "centre_eV": -1.65, "lower_mark_eV": -5.1, "upper_mark_eV": -0.2}, "La 4f": {"electrons_per_atom": 0.1, "centre_eV": -1.75, "lower_mark_eV": -5.1, "upper_mark_eV": -0.1}, "Au 5d": {"electrons_per_atom": 9.5, "centre_eV": -4.97, "lower_mark_eV": -5.5, "upper_mark_eV": -4.4}}, "states_at_the_fermi_level_per_eV_per_atom": 1.06, "mean_states_per_eV_per_atom_in_ranges_from_the_fermi_level": {"−1.5 to 0 eV": 0.81, "−0.3 to 0 eV": 1.03, "0 to 0.3 eV": 1.14, "0 to 1.5 eV": 1.42}, "shares_at_the_fermi_level_percent": {"La 5d": 74, "La 4f": 7, "Au 5d": 3, "the rest": 16}, "states_at_the_fermi_level_per_eV_per_atom_of_its_element": {"La 5d": 1.31, "La 4f": 0.13, "Au 5d": 0.078}}, "structure": {"cell": {"a": 8.526, "c": 4.024}, "sites": [["La", "2a", 0, 0, 0], ["La", "4h", 0.1638, 0.6638, 0.5], ["Au", "4g", 0.3723, 0.8723, 0]], "relaxed_in": "r²SCAN", "starting_structure": "a calculated one from the Alexandria database"}, "ground_state": {"method": "r²SCAN", "program": "our DFT code", "energy_above_hull_meV_per_atom": 36, "magnetic_order": "none"}, "notes_on_the_results": {"notes": ["Within 1.5 eV of the Fermi level the density of states, per eV and atom and averaged over about 0.1 eV, is highest (1.93) at +0.80 eV. Within 1.5 eV of the Fermi level it is lowest (0.42) at the lower end of that range."]}, "run_times": {"this_property": ["Our DFT code, r²SCAN single point with density of states (10 atoms, 144 k-points, 1,024-point k-mesh for the density of states): 22 s on 16 vCPUs (AMD EPYC)."]}}